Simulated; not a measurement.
{"formula": "MgSi23", "space_group": "Pm-3n", "property": "Bader charges", "method": {"name": "r²SCAN, with Bader's analysis of the density", "program": "our DFT code", "known_error": "In our tests on over 100 crystals, our DFT code's and VASP's mean charges of an element differed by 0.01 e in the median, and by about 0.3 e at most, in perchlorates, where our DFT code's match a calculation with all the electrons."}, "notes": ["Sites are numbered by element in the order of the structure's list, and are given only where an element's atoms differ by 0.05 e or more.", "A Bader charge is not an oxidation state: in a salt it's usually smaller, and in an alloy it also counts how the atoms share the space.", "Our own script averages the atoms' charges, and gives any maximum of the density on a bond between two like atoms of a non-metal or metalloid to those atoms.", "Electrons between the atoms, as in an electride, count as an atom's unless the density has a maximum there."], "caution": "The crystal's structure or ground state is in some doubt; see the notes after the results.", "values": {"mean_charges_e": {"Mg": 1.23, "Si": -0.05}, "charges_of_unlike_sites_e": {"Si1": 0.01, "Si2": -0.11, "Si3": -0.03}, "mean_basin_volumes_Å3": {"Mg": 11.0, "Si": 21.7}}, "structure": {"cell": {"a": 10.193}, "sites": [["Mg", "2a", 0, 0, 0], ["Si", "6c", 0.25, 0, 0.5], ["Si", "16i", 0.183, 0.183, 0.183], ["Si", "24k", 0, 0.3079, 0.117]], "relaxed_in": "r²SCAN", "starting_structure": "a calculated one from the Alexandria database"}, "ground_state": {"method": "r²SCAN", "program": "our DFT code", "energy_above_hull_meV_per_atom": 128, "magnetic_order": "none"}, "notes_on_the_results": {"notes": ["The basins leave out 4% of the cell, where the density is under 0.001 electrons per bohr³.", "The remaining notes are on the crystal's structure and ground state.", "The ground state's bands, in r²SCAN, touch or overlap only slightly, and that functional can close a real gap."]}, "run_times": {"this_property": ["Our DFT code, r²SCAN single point with Bader charges (48 atoms, 5×5×5 k-mesh): 21 s on 16 vCPUs (AMD EPYC)."]}}